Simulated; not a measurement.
{"formula": "Sc4NiRh2Pt", "space_group": "R-3m", "property": "plasma frequency and Fermi velocity", "method": {"name": "r²SCAN", "program": "The DFT code and BoltzTraP2 26.3.1", "known_error": "In our tests on 28 metals, its plasma frequencies missed the measured ones by 13% in the median and were mostly too high, most of all in the magnets Fe and FeSn, at 1.7 and 2.6 times the measured."}, "notes": ["BoltzTraP2 interpolated the bands from 1456 irreducible k-points. The sums over the Fermi surface are at 300 K, without spin–orbit coupling. The plasma frequency is Drude's, unscreened. All electrons are taken to have one mean free path λ, which isn't calculated. Correlations that make electrons heavier are left out.", "These are the figures of the magnetic order that is given, and can change much with that order."], "caution": "The crystal's structure or ground state is in some doubt; see the notes after the results.", "values": {"plasma_frequency_eV": 3.87, "rms_fermi_velocity_1e5_m_per_s": 4.5, "resistivity_times_mean_free_path_1e-16_ohm_m2": 15.8, "lowest_plasma_frequency_eV": 3.71, "highest_plasma_frequency_eV": 3.95, "resistivity_times_mean_free_path_along_best_axis_1e-16_ohm_m2": 15.6, "resistivity_times_mean_free_path_along_worst_axis_1e-16_ohm_m2": 16.3}, "structure": {"cell": {"a": 4.548, "c": 22.3}, "sites": [["Sc", "6c", 0, 0, 0.1229], ["Sc", "6c", 0, 0, 0.3732], ["Ni", "3a", 0, 0, 0], ["Rh", "6c", 0, 0, 0.2506], ["Pt", "3b", 0, 0, 0.5]], "relaxed_in": "r²SCAN", "starting_structure": "a calculated one from the Alexandria database"}, "ground_state": {"method": "r²SCAN", "program": "dft", "energy_above_hull_meV_per_atom": 28, "magnetic_order": "antiferromagnetic"}, "notes_on_the_results": {"notes": ["The plasma frequency is 3.95 eV in the ab plane and 3.71 along c, with a root mean square of 3.87. On their own k-mesh, these sums have 0.47 states per eV and atom at the Fermi level.", "The resistivity times λ is 15.6 × 10⁻¹⁶ Ω m² in the ab plane and 16.3 along c, with a harmonic mean of 15.8.", "The remaining notes are on the crystal's structure and ground state.", "Only some starts reach its moments, and DFT often gives such a metal moments that the real one lacks, so this one's may not be real."]}, "run_times": {"this_property": ["r²SCAN single point with band energies, 13 runs (16 atoms, 432 k-points, spin-polarised): from 39 s (bands at 42 k-points) to 1.8 min (bands at 320 k-points) on 16 vCPUs (AMD EPYC), summing to 16 min.", "BoltzTraP2, band interpolation and Boltzmann transport, 5 runs (16 atoms, 16 bands): from 5 s (42 irreducible k-points) to 20 s (1,456 irreducible k-points) on 4 vCPUs (AMD EPYC), summing to 53 s.", "Together these used 4.4 vCPU-hours."]}}